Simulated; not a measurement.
{"formula": "CH3CoNa3O7P2", "space_group": "P2_1/m", "property": "infrared spectrum", "method": {"name": "r²SCAN+rVV10, from the harmonic vibrations at Γ and the Born charges, with those charges from Berry phases, and with the electronic permittivity in HSE06", "program": "dft", "known_error": "In our tests of r²SCAN on 200 measured infrared and Raman lines of 41 crystals, half of the frequencies were within 1.6% and nine in ten within 7%, soft ones worst, but no intensity was compared with a measurement; none of those tests was on a magnet."}, "notes": ["In our tests HSE06's electronic permittivity was 5% below the measured one in MnO, and 7 to 25% below PBEsol+U's in four oxides.", "By symmetry, the optical modes are 28Ag + 20Bg, seen in Raman spectra alone; and 22Au + 29Bu, seen in infrared spectra alone.", "Only a few kinds of bond are examined in naming a mode's motion, so it may also stretch others.", "The lines are at their harmonic, transverse frequencies. Stability away from Γ wasn't calculated. Intensities are areas, averaged over directions and for a mole of the formula as it's written. A relative one has the largest as 100, and is null where symmetry forbids the line. Brackets give the direction of the field that is absorbed. Only the main shares of the kinetic energy are given.", "Harmonic stretches of bonds to H lie several per cent above the real ones.", "The remaining notes are on the crystal's structure and ground state.", "Without a U, the gap in r²SCAN+rVV10 of a compound with moments on an open d shell can be several times too narrow.", "r²SCAN+rVV10 can choose the wrong magnetic order, or give one to a crystal that really has none."], "values": {"infrared_active_lines": 51, "strongest_line_cm-1": 1063, "its_intensity_km_per_mol": 1191, "total_intensity_km_per_mol": 6338, "highest_polar_longitudinal_frequency_cm-1": 3776, "lines": [{"frequency_cm-1": 88, "symmetry": "Au (∥ b)", "relative_intensity": 1, "raman_active": false, "kinetic_energy": "O 39%, Co 34%, Na 18%"}, {"frequency_cm-1": 101, "symmetry": "Bg", "relative_intensity": null, "raman_active": true, "kinetic_energy": "O 47%, Na 46%"}, {"frequency_cm-1": 103, "symmetry": "Ag", "relative_intensity": null, "raman_active": true, "kinetic_energy": "O 37%, Na 36%, P 19%"}, {"frequency_cm-1": 107, "symmetry": "Bg", "relative_intensity": null, "raman_active": true, "kinetic_energy": "O 79%, P 17%"}, {"frequency_cm-1": 110, "symmetry": "Bu (⊥ b)", "relative_intensity": 3, "raman_active": false, "kinetic_energy": "O 35%, Na 29%, Co 26%"}, {"frequency_cm-1": 111, "symmetry": "Au (∥ b)", "relative_intensity": 0, "raman_active": false, "kinetic_energy": "Na 50%, O 42%"}, {"frequency_cm-1": 130, "symmetry": "Bg", "relative_intensity": null, "raman_active": true, "kinetic_energy": "Na 78%, O 18%"}, {"frequency_cm-1": 133, "symmetry": "Au (∥ b)", "relative_intensity": 1, "raman_active": false, "kinetic_energy": "Na 44%, Co 37%"}, {"frequency_cm-1": 138, "symmetry": "Ag", "relative_intensity": null, "raman_active": true, "kinetic_energy": "O 51%, P 32%", "motion": "shifts PO₃ groups"}, {"frequency_cm-1": 140, "symmetry": "Ag", "relative_intensity": null, "raman_active": true, "kinetic_energy": "O 35%, Na 35%, P 24%", "motion": "shifts PO₃ groups"}, {"frequency_cm-1": 143, "symmetry": "Bg", "relative_intensity": null, "raman_active": true, "kinetic_energy": "Na 62%, O 36%"}, {"frequency_cm-1": 144, "symmetry": "Au (∥ b)", "relative_intensity": 0, "raman_active": false, "kinetic_energy": "Co 57%, O 22%"}, {"frequency_cm-1": 150, "symmetry": "Au (∥ b)", "relative_intensity": 0, "raman_active": false, "kinetic_energy": "Na 55%, O 22%"}, {"frequency_cm-1": 152, "symmetry": "Bu (⊥ b)", "relative_intensity": 0, "raman_active": false, "kinetic_energy": "O 35%, Co 30%, Na 17%"}, {"frequency_cm-1": 154, "symmetry": "Au (∥ b)", "relative_intensity": 0, "raman_active": false, "kinetic_energy": "Co 49%, O 25%, Na 17%"}, {"frequency_cm-1": 155, "symmetry": "Ag", "relative_intensity": null, "raman_active": true, "kinetic_energy": "Na 50%, O 38%"}, {"frequency_cm-1": 170, "symmetry": "Bu (⊥ b)", "relative_intensity": 3, "raman_active": false, "kinetic_energy": "Na 58%, O 24%"}, {"frequency_cm-1": 176, "symmetry": "Ag", "relative_intensity": null, "raman_active": true, "kinetic_energy": "Na 53%, O 36%"}, {"frequency_cm-1": 177, "symmetry": "Au (∥ b)", "relative_intensity": 3, "raman_active": false, "kinetic_energy": "Na 48%, O 27%, Co 21%"}, {"frequency_cm-1": 182, "symmetry": "Bg", "relative_intensity": null, "raman_active": true, "kinetic_energy": "Na 39%, O 39%, P 21%"}, {"frequency_cm-1": 183, "symmetry": "Bu (⊥ b)", "relative_intensity": 1, "raman_active": false, "kinetic_energy": "Co 46%, Na 30%, O 19%"}, {"frequency_cm-1": 198, "symmetry": "Bg", "relative_intensity": null, "raman_active": true, "kinetic_energy": "Na 54%, O 43%"}, {"frequency_cm-1": 204, "symmetry": "Au (∥ b)", "relative_intensity": 10, "raman_active": false, "kinetic_energy": "O 58%, Co 22%"}, {"frequency_cm-1": 208, "symmetry": "Bu (⊥ b)", "relative_intensity": 4, "raman_active": false, "kinetic_energy": "O 37%, Na 34%, Co 17%"}, {"frequency_cm-1": 213, "symmetry": "Au (∥ b)", "relative_intensity": 0, "raman_active": false, "kinetic_energy": "Na 33%, C 25%, H 17%"}, {"frequency_cm-1": 215, "symmetry": "Ag", "relative_intensity": null, "raman_active": true, "kinetic_energy": "Na 61%, O 30%"}, {"frequency_cm-1": 225, "symmetry": "Bu (⊥ b)", "relative_intensity": 19, "raman_active": false, "kinetic_energy": "Na 38%, Co 30%, O 21%"}, {"frequency_cm-1": 238, "symmetry": "Bg", "relative_intensity": null, "raman_active": true, "kinetic_energy": "O 55%, C 18%, P 15%"}, {"frequency_cm-1": 241, "symmetry": "Bu (⊥ b)", "relative_intensity": 2, "raman_active": false, "kinetic_energy": "Co 34%, Na 31%, O 23%"}, {"frequency_cm-1": 247, "symmetry": "Bu (⊥ b)", "relative_intensity": 11, "raman_active": false, "kinetic_energy": "Na 55%, O 22%"}, {"frequency_cm-1": 251, "symmetry": "Ag", "relative_intensity": null, "raman_active": true, "kinetic_energy": "Na 57%, O 35%"}, {"frequency_cm-1": 259, "symmetry": "Ag", "relative_intensity": null, "raman_active": true, "kinetic_energy": "Na 72%, O 21%"}, {"frequency_cm-1": 270, "symmetry": "Bu (⊥ b)", "relative_intensity": 6, "raman_active": false, "kinetic_energy": "Na 46%, O 41%"}, {"frequency_cm-1": 284, "symmetry": "Au (∥ b)", "relative_intensity": 0, "raman_active": false, "kinetic_energy": "O 63%, Na 19%", "motion": "turns PO₃ groups"}, {"frequency_cm-1": 284, "symmetry": "Bg", "relative_intensity": null, "raman_active": true, "kinetic_energy": "O 57%, Na 35%"}, {"frequency_cm-1": 285, "symmetry": "Ag", "relative_intensity": null, "raman_active": true, "kinetic_energy": "O 48%, Na 35%"}, {"frequency_cm-1": 287, "symmetry": "Bu (⊥ b)", "relative_intensity": 10, "raman_active": false, "kinetic_energy": "Na 56%, O 27%"}, {"frequency_cm-1": 299, "symmetry": "Ag", "relative_intensity": null, "raman_active": true, "kinetic_energy": "O 76%, Na 16%"}, {"frequency_cm-1": 303, "symmetry": "Bg", "relative_intensity": null, "raman_active": true, "kinetic_energy": "Na 50%, O 47%"}, {"frequency_cm-1": 304, "symmetry": "Au (∥ b)", "relative_intensity": 10, "raman_active": false, "kinetic_energy": "O 55%, Na 38%"}, {"frequency_cm-1": 320, "symmetry": "Bu (⊥ b)", "relative_intensity": 0, "raman_active": false, "kinetic_energy": "O 79%", "motion": "turns PO₃ groups"}, {"frequency_cm-1": 325, "symmetry": "Ag", "relative_intensity": null, "raman_active": true, "kinetic_energy": "O 71%, Na 16%"}, {"frequency_cm-1": 327, "symmetry": "Bg", "relative_intensity": null, "raman_active": true, "kinetic_energy": "O 64%, Na 20%", "motion": "turns PO₃ groups"}, {"frequency_cm-1": 351, "symmetry": "Au (∥ b)", "relative_intensity": 0, "raman_active": false, "kinetic_energy": "O 60%, Na 27%", "motion": "turns PO₃ groups"}, {"frequency_cm-1": 353, "symmetry": "Ag", "relative_intensity": null, "raman_active": true, "kinetic_energy": "O 69%, Na 25%"}, {"frequency_cm-1": 356, "symmetry": "Bu (⊥ b)", "relative_intensity": 0, "raman_active": false, "kinetic_energy": "O 62%, Na 26%"}, {"frequency_cm-1": 362, "symmetry": "Ag", "relative_intensity": null, "raman_active": true, "kinetic_energy": "O 63%, Na 25%"}, {"frequency_cm-1": 368, "symmetry": "Au (∥ b)", "relative_intensity": 0, "raman_active": false, "kinetic_energy": "O 49%, H 34%"}, {"frequency_cm-1": 375, "symmetry": "Bu (⊥ b)", "relative_intensity": 3, "raman_active": false, "kinetic_energy": "O 65%, Na 25%", "motion": "shifts OH groups"}, {"frequency_cm-1": 399, "symmetry": "Bu (⊥ b)", "relative_intensity": 2, "raman_active": false, "kinetic_energy": "O 54%, Co 41%"}, {"frequency_cm-1": 408, "symmetry": "Bg", "relative_intensity": null, "raman_active": true, "kinetic_energy": "H 40%, O 36%, C 21%"}, {"frequency_cm-1": 459, "symmetry": "Ag", "relative_intensity": null, "raman_active": true, "kinetic_energy": "O 74%", "motion": "bends PO₃ groups"}, {"frequency_cm-1": 460, "symmetry": "Bu (⊥ b)", "relative_intensity": 12, "raman_active": false, "kinetic_energy": "O 73%", "motion": "bends PO₃ groups"}, {"frequency_cm-1": 460, "symmetry": "Bg", "relative_intensity": null, "raman_active": true, "kinetic_energy": "O 83%", "motion": "shifts OH groups"}, {"frequency_cm-1": 478, "symmetry": "Bu (⊥ b)", "relative_intensity": 1, "raman_active": false, "kinetic_energy": "O 76%, P 20%", "motion": "bends PO₃ groups"}, {"frequency_cm-1": 479, "symmetry": "Ag", "relative_intensity": null, "raman_active": true, "kinetic_energy": "O 73%, P 22%", "motion": "bends PO₃ groups"}, {"frequency_cm-1": 496, "symmetry": "Au (∥ b)", "relative_intensity": 13, "raman_active": false, "kinetic_energy": "O 76%, Co 18%", "motion": "shifts OH groups"}, {"frequency_cm-1": 512, "symmetry": "Au (∥ b)", "relative_intensity": 13, "raman_active": false, "kinetic_energy": "O 80%", "motion": "bends PO₃ groups"}, {"frequency_cm-1": 525, "symmetry": "Au (∥ b)", "relative_intensity": 0, "raman_active": false, "kinetic_energy": "O 82%", "motion": "bends PO₃ groups"}, {"frequency_cm-1": 525, "symmetry": "Bg", "relative_intensity": null, "raman_active": true, "kinetic_energy": "O 82%", "motion": "bends PO₃ groups"}, {"frequency_cm-1": 536, "symmetry": "Bu (⊥ b)", "relative_intensity": 35, "raman_active": false, "kinetic_energy": "O 59%, P 26%", "motion": "bends PO₃ groups"}, {"frequency_cm-1": 536, "symmetry": "Bg", "relative_intensity": null, "raman_active": true, "kinetic_energy": "O 83%", "motion": "bends PO₃ groups"}, {"frequency_cm-1": 543, "symmetry": "Ag", "relative_intensity": null, "raman_active": true, "kinetic_energy": "O 60%, P 25%", "motion": "bends PO₃ groups"}, {"frequency_cm-1": 588, "symmetry": "Ag", "relative_intensity": null, "raman_active": true, "kinetic_energy": "H 60%, O 27%", "motion": "turns OH groups"}, {"frequency_cm-1": 596, "symmetry": "Bu (⊥ b)", "relative_intensity": 2, "raman_active": false, "kinetic_energy": "O 53%, P 30%", "motion": "bends PO₃ groups"}, {"frequency_cm-1": 619, "symmetry": "Ag", "relative_intensity": null, "raman_active": true, "kinetic_energy": "O 41%, H 30%"}, {"frequency_cm-1": 655, "symmetry": "Bu (⊥ b)", "relative_intensity": 16, "raman_active": false, "kinetic_energy": "H 87%", "motion": "turns OH groups"}, {"frequency_cm-1": 737, "symmetry": "Bu (⊥ b)", "relative_intensity": 4, "raman_active": false, "kinetic_energy": "C 42%, P 27%, O 22%"}, {"frequency_cm-1": 741, "symmetry": "Ag", "relative_intensity": null, "raman_active": true, "kinetic_energy": "C 40%, P 27%, O 26%"}, {"frequency_cm-1": 769, "symmetry": "Bg", "relative_intensity": null, "raman_active": true, "kinetic_energy": "H 46%, C 39%", "motion": "turns CH₂ groups"}, {"frequency_cm-1": 777, "symmetry": "Au (∥ b)", "relative_intensity": 8, "raman_active": false, "kinetic_energy": "H 48%, C 38%"}, {"frequency_cm-1": 794, "symmetry": "Bg", "relative_intensity": null, "raman_active": true, "kinetic_energy": "H 90%", "motion": "turns OH groups"}, {"frequency_cm-1": 799, "symmetry": "Ag", "relative_intensity": null, "raman_active": true, "kinetic_energy": "C 42%, H 31%, P 22%", "motion": "shifts CH₂ groups"}, {"frequency_cm-1": 799, "symmetry": "Bu (⊥ b)", "relative_intensity": 16, "raman_active": false, "kinetic_energy": "C 43%, H 31%, P 21%", "motion": "shifts CH₂ groups"}, {"frequency_cm-1": 828, "symmetry": "Au (∥ b)", "relative_intensity": 32, "raman_active": false, "kinetic_energy": "H 84%", "motion": "turns OH groups"}, {"frequency_cm-1": 943, "symmetry": "Ag", "relative_intensity": null, "raman_active": true, "kinetic_energy": "O 88%", "motion": "stretches P–O symmetrically"}, {"frequency_cm-1": 949, "symmetry": "Bu (⊥ b)", "relative_intensity": 22, "raman_active": false, "kinetic_energy": "O 88%", "motion": "stretches P–O symmetrically"}, {"frequency_cm-1": 996, "symmetry": "Bu (⊥ b)", "relative_intensity": 18, "raman_active": false, "kinetic_energy": "O 78%, P 21%", "motion": "stretches P–O symmetrically"}, {"frequency_cm-1": 1014, "symmetry": "Ag", "relative_intensity": null, "raman_active": true, "kinetic_energy": "O 76%, P 23%", "motion": "stretches P–O symmetrically"}, {"frequency_cm-1": 1026, "symmetry": "Bg", "relative_intensity": null, "raman_active": true, "kinetic_energy": "O 46%, H 33%, P 21%", "motion": "stretches P–O antisymmetrically"}, {"frequency_cm-1": 1037, "symmetry": "Au (∥ b)", "relative_intensity": 12, "raman_active": false, "kinetic_energy": "O 45%, H 36%, P 19%", "motion": "stretches P–O antisymmetrically"}, {"frequency_cm-1": 1063, "symmetry": "Au (∥ b)", "relative_intensity": 100, "raman_active": false, "kinetic_energy": "O 50%, P 40%", "motion": "stretches P–O antisymmetrically"}, {"frequency_cm-1": 1065, "symmetry": "Ag", "relative_intensity": null, "raman_active": true, "kinetic_energy": "O 58%, P 37%", "motion": "stretches P–O antisymmetrically"}, {"frequency_cm-1": 1082, "symmetry": "Bu (⊥ b)", "relative_intensity": 60, "raman_active": false, "kinetic_energy": "O 56%, P 41%", "motion": "stretches P–O antisymmetrically"}, {"frequency_cm-1": 1089, "symmetry": "Bg", "relative_intensity": null, "raman_active": true, "kinetic_energy": "H 63%, P 24%", "motion": "turns CH₂ groups"}, {"frequency_cm-1": 1093, "symmetry": "Ag", "relative_intensity": null, "raman_active": true, "kinetic_energy": "O 56%, P 44%", "motion": "stretches P–O antisymmetrically"}, {"frequency_cm-1": 1095, "symmetry": "Bu (⊥ b)", "relative_intensity": 48, "raman_active": false, "kinetic_energy": "O 56%, P 38%", "motion": "stretches P–O antisymmetrically"}, {"frequency_cm-1": 1105, "symmetry": "Bg", "relative_intensity": null, "raman_active": true, "kinetic_energy": "O 55%, P 42%", "motion": "stretches P–O antisymmetrically"}, {"frequency_cm-1": 1123, "symmetry": "Au (∥ b)", "relative_intensity": 0, "raman_active": false, "kinetic_energy": "H 54%, P 27%, O 19%"}, {"frequency_cm-1": 1162, "symmetry": "Ag", "relative_intensity": null, "raman_active": true, "kinetic_energy": "H 58%, C 34%", "motion": "turns CH₂ groups"}, {"frequency_cm-1": 1173, "symmetry": "Bu (⊥ b)", "relative_intensity": 21, "raman_active": false, "kinetic_energy": "H 56%, C 32%", "motion": "turns CH₂ groups"}, {"frequency_cm-1": 1392, "symmetry": "Bu (⊥ b)", "relative_intensity": 0, "raman_active": false, "kinetic_energy": "H 91%", "motion": "bends CH₂ groups"}, {"frequency_cm-1": 1424, "symmetry": "Ag", "relative_intensity": null, "raman_active": true, "kinetic_energy": "H 92%", "motion": "bends CH₂ groups"}, {"frequency_cm-1": 3028, "symmetry": "Bu (⊥ b)", "relative_intensity": 0, "raman_active": false, "kinetic_energy": "H 95%", "motion": "stretches C–H symmetrically"}, {"frequency_cm-1": 3032, "symmetry": "Ag", "relative_intensity": null, "raman_active": true, "kinetic_energy": "H 95%", "motion": "stretches C–H symmetrically"}, {"frequency_cm-1": 3077, "symmetry": "Au (∥ b)", "relative_intensity": 0, "raman_active": false, "kinetic_energy": "H 91%", "motion": "stretches C–H antisymmetrically"}, {"frequency_cm-1": 3081, "symmetry": "Bg", "relative_intensity": null, "raman_active": true, "kinetic_energy": "H 91%", "motion": "stretches C–H antisymmetrically"}, {"frequency_cm-1": 3775, "symmetry": "Ag", "relative_intensity": null, "raman_active": true, "kinetic_energy": "H 94%", "motion": "stretches O–H"}, {"frequency_cm-1": 3776, "symmetry": "Bu (⊥ b)", "relative_intensity": 3, "raman_active": false, "kinetic_energy": "H 94%", "motion": "stretches O–H"}]}, "structure": {"cell": {"a": 7.588, "b": 7.291, "c": 7.862, "beta": 117.97}, "sites": [["Na", "2e", 0.382, 0.25, 0.2731], ["Na", "4f", 0.2005, 0.002, 0.4731], ["Co", "2a", 0, 0, 0], ["H", "2e", 0.121, 0.25, 0.8796], ["H", "4f", 0.4738, 0.13, 0.9545], ["C", "2e", 0.5645, 0.25, 0.9637], ["P", "2e", 0.6032, 0.25, 0.7536], ["P", "2e", 0.7851, 0.25, 0.1979], ["O", "2e", 0.1035, 0.25, -0.0066], ["O", "2e", 0.3977, 0.25, 0.5763], ["O", "2e", 0.7068, 0.25, 0.3456], ["O", "4f", 0.095, 0.5748, 0.7827], ["O", "4f", 0.2826, 0.5733, 0.2381]], "relaxed_in": "r²SCAN+rVV10", "starting_structure": "a measured one from the Crystallography Open Database"}, "ground_state": {"method": "r²SCAN+rVV10", "program": "dft", "energy_above_hull_meV_per_atom": 74, "magnetic_order": "antiferromagnetic"}, "notes_on_the_results": {"notes": ["The Born charges, as means over directions and each element's atoms, are 1.08 for Na, 2.11 for Co, 0.13 for H, −0.73 for C, 2.91 for P and −1.55 for O. A line's dipole needn't follow from the mean Born charges, since their principal values run from 1.55 to 2.66 for Co, from −1.10 to −0.45 for C and from −2.50 to −0.62 for O."]}, "run_times": {"this_property": ["r²SCAN+rVV10 finite-difference Γ-point phonons with their ground state (34 atoms, 48 k-points, spin-polarised): 38 min on 16 vCPUs (AMD EPYC).", "r²SCAN+rVV10 single point with Berry-phase polarisation, 60 runs (34 atoms, 4×4×4 k-mesh, spin-polarised): 18 s to 2.4 min each on 16 vCPUs, summing to 73 min.", "HSE06 single point (34 atoms, 16 k-points, spin-polarised): 1.7 min on 16 vCPUs (AMD EPYC).", "HSE06 DFPT permittivity and Born charges with their ground state (34 atoms, 16 k-points, further k-points of its own for the field's response, spin-polarised): 19 min on 32 vCPUs (Intel Xeon).", "Together these used 40 vCPU-hours."]}}